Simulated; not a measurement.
{"formula": "TlBiTe2", "space_group": "R-3m", "property": "the gap and the moments in a hybrid functional", "method": {"name": "a hybrid functional, starting from the crystal as relaxed in r²SCAN+rVV10", "program": "dft", "settings": {"hybrid": "PBE0"}, "run_in": "PBE0", "as_run": ["The DFT code calculated the crystal as relaxed in r²SCAN+rVV10, with no atom moved, in PBE0, which has 25% exact exchange at every range, with the rest of exchange and correlation from PBE."], "in_general": "Bands and any moments are made self-consistent in the hybrid from the ground state's magnetic order, with atoms held and without spin–orbit coupling. The less a crystal screens, the more exact exchange it needs. In our tests against 125 nonmagnetic solids' measured gaps, HSE06 was mostly nearer where PBE0 gave under 5 eV, which averaged 0.5 too wide. PBE0 was nearer above. Beyond 6.5 eV both fell short. The DFT code gives the levels and the moments, and our own scripts find the band edges among them.", "caveats": ["Spin–orbit coupling, which is left out, may narrow or close this gap. In our tests on 266 insulators with bismuth, pooled over methods from PBE and r²SCAN to hybrids and G₀W₀, it took 0.45 eV off the gap in the median, and up to 1.7."]}, "notes": ["The DFT code calculated the crystal as relaxed in r²SCAN+rVV10, with no atom moved, in PBE0, which has 25% exact exchange at every range, with the rest of exchange and correlation from PBE."], "values": {"band_gap_by_PBE0_in_eV": 1.16}, "structure": {"cell": {"a": 4.522, "c": 23.504}, "sites": [["Tl", "3a", 0, 0, 0], ["Bi", "3b", 0, 0, 0.5], ["Te", "6c", 0, 0, 0.242]], "relaxed_in": "r²SCAN+rVV10", "starting_structure": "a calculated one from the Materials Project"}, "notes_on_the_results": {"notes": ["Band gap (PBE0): 1.16 eV, direct, at Γ. The valence bands are as high at a point near k = (0.11, 0, 1.21), to within 0.01 eV. Spin–orbit coupling, which is left out, may narrow or close this gap. In our tests on 266 insulators with bismuth, pooled over methods from PBE and r²SCAN to hybrids and G₀W₀, it took 0.45 eV off the gap in the median, and up to 1.7. r²SCAN+rVV10's own gap is 0.55 eV, and direct. Here k is in the reciprocal axes of the conventional cell."]}, "run_times": {"this_calculation": ["PBE0 single point (4 atoms, 108 k-points): 8 s on 16 vCPUs (AMD EPYC).", "PBE0 single point with band energies (4 atoms, 108 k-points, bands at 2 k-points): 22 s on 16 vCPUs (Intel Xeon).", "Together these used 8.0 vCPU-minutes."]}}